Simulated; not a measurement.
{"formula": "Sr3Mn2TiO9", "space_group": "P-3m1", "property": "Bader charges", "method": {"name": "r²SCAN+U (U = 1.7 eV on Mn and 1.4 eV on Ti), with Bader's analysis of the density", "program": "our DFT code", "known_error": "In our tests on over 100 crystals, our DFT code's and VASP's mean charges of an element differed by 0.01 e in the median, and by about 0.3 e at most, in perchlorates, where our DFT code's match a calculation with all the electrons."}, "notes": ["A Bader charge is not an oxidation state: in a salt it's usually smaller, and in an alloy it also counts how the atoms share the space.", "Our own script averages the atoms' charges, and gives any maximum of the density on a bond between two like atoms of a non-metal or metalloid to those atoms.", "The remaining notes are on the crystal's structure and ground state.", "In our tests on oxides, the gap in r²SCAN with a U missed measured ones by 0.5 eV on average, and was about as often too wide as too narrow.", "r²SCAN+U can choose the wrong magnetic order, or give one to a crystal that really has none."], "structure": {"cell": {"a": 5.42, "c": 6.64}, "sites": [["Sr", "1a", 0, 0, 0], ["Sr", "2d", "1/3", "2/3", 0.3279], ["Mn", "2d", "1/3", "2/3", 0.8353], ["Ti", "1b", 0, 0, 0.5], ["O", "3e", 0.5, 0, 0], ["O", "6i", 0.1694, 0.8306, 0.6698]], "relaxed_in": "r²SCAN+U (U = 1.7 eV on Mn and 1.4 eV on Ti)", "starting_structure": "a calculated one from the Alexandria database"}, "values": {"mean_charges_e": {"Sr": 1.62, "Mn": 2.03, "Ti": 2.35, "O": -1.25}, "mean_basin_volumes_Å3": {"Sr": 14.8, "Mn": 6.5, "Ti": 6.6, "O": 11.6}}, "ground_state": {"method": "r²SCAN+U", "program": "our DFT code", "energy_above_hull_meV_per_atom": 11, "magnetic_order": "antiferromagnetic"}, "run_times": {"this_property": ["Our DFT code, r²SCAN+U single point with Bader charges (15 atoms, 288 k-points, spin-polarised): 19 s on 16 vCPUs (AMD EPYC)."]}}